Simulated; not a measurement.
{"formula": "CoGaAlO4", "space_group": "P4_122", "property": "magnetic ground state among collinear orders", "method": {"name": "r²SCAN+U (U = 2.3 eV on Co)", "program": "dft", "known_error": "On oxides and halides with a U in our tests, it told rightly whether a magnet has a net moment or is an antiferromagnet in 158 of 184, missed measured ordered moments by 0.3 μB on average, and gave an order to 10 of 11 that really have none. Its competing phases and elements may have used any of our builds. Put on one zero, their energies agreed within 0.13 meV per atom in nine of ten, but about one magnetic run in fifty ended in another state."}, "notes": ["The moments are spins alone, and a site's is that within a sphere whose radius is about 0.4 of its atom's shortest bond.", "A label such as O1 counts that element's sites, in the structure's order.", "In our tests on oxides, the gap in r²SCAN with a U missed measured ones by 0.5 eV on average, and was about as often too wide as too narrow."], "caution": "Some of these results are doubtful; see the notes after them.", "structure": {"cell": {"a": 5.824, "c": 8.22}, "sites": [["Co", "4c", 0.2498, 0.2498, 0.375], ["Ga", "4a", 0, 0.2556, 0], ["Al", "4b", 0.5, 0.2558, 0], ["O", "8d", 0.0319, 0.258, 0.7589], ["O", "8d", 0.2582, 0.4778, 0.9826]], "relaxed_in": "r²SCAN+U (U = 2.3 eV on Co)", "starting_structure": "a calculated one from the Open Quantum Materials Database"}, "values": {"magnetic_order": "antiferromagnetic", "kind_of_order_is_decided_in_this_method": true, "net_moment_μB_per_formula_unit": 0.0, "site_moments_μB": {"Co": [2.51, -2.51], "O1": [0.04, -0.04], "O2": [0.04, -0.04]}, "list_of_orders": [{"order": "spins opposed in 3/4 of the Co–Co pairs at 3.56 Å and half at 5.82 Å", "energy_meV_per_magnetic_atom": -9.5}, {"order": "the ground state's order (spins opposed in all of the Co–Co pairs at 3.56 Å and none at 5.82 Å)", "energy_meV_per_magnetic_atom": -9.5}, {"order": "spins opposed in half of the Co–Co pairs at 3.56 Å and 2/3 at 5.82 Å", "energy_meV_per_magnetic_atom": -7.8}, {"order": "spins opposed in half of the Co–Co pairs at 3.56 Å and 1/3 at 5.82 Å", "energy_meV_per_magnetic_atom": -6.1}, {"order": "parallel spins", "energy_meV_per_magnetic_atom": 0}]}, "ground_state": {"method": "r²SCAN+U", "program": "dft", "energy_above_hull_meV_per_atom": 4}, "notes_on_the_results": {"notes": ["By their coarse meshes of k-points, the list's energies can be several meV off.", "Spins are opposed in all of the Co–Co pairs at 3.56 Å. The spins form alternating (001) layers, 2.1 Å apart.", "This is the lowest state found from 12 collinear starts. The list's distances and energies, per Co, are from rougher runs with fewer k-points, on the structure relaxed from parallel spins. With the full k-points, and relaxed only where that promised a gain, this state lies 9.5 meV per Co below parallel spins. Relaxing this order promised next to no gain, so its structure is the one to which the parallel start relaxed. The order that is lowest in the list has no final run to set against this one, so the pattern of the opposed spins is in doubt. The list leaves out further states, from −4.4 up.", "The electrons with a U may settle in several states, and this is the lowest that a search found in this cell."]}}